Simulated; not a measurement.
{"formula": "Pd2MnSn", "space_group": "Fm-3m", "property": "magnetic ground state among collinear orders", "method": {"name": "r²SCAN", "program": "dft", "known_error": "On metals of V to Ni other than oxides and halides in our tests, it told rightly whether a magnet has a net moment or is an antiferromagnet in 82 of 96, made strong magnets' net moments 14% too large on average, and gave moments to 13 of 22 that have no magnetic order."}, "notes": ["The moments are spins alone, and a site's is that within a sphere whose radius is about 0.4 of its atom's shortest bond.", "The values with spin–orbit coupling rest on a further run, with no atom moved and the spins started along c. All the others leave it out.", "Moments that are too large can reverse the polarisation's sign, as they do in iron.", "In our tests r²SCAN made most magnetic metals' net moments too large, a few by over half. A weak moment can be several times too large, and even a large one may not be real."], "caution": "Some of these results are doubtful; see the notes after them.", "values": {"magnetic_order": "ferromagnetic", "kind_of_order_is_decided_in_this_method": true, "net_moment_μB_per_formula_unit": 4.38, "magnetisation_T": 0.78, "site_moments_μB": {"Pd": 0.08, "Mn": 4.21, "Sn": -0.04}, "spin_polarisation_at_fermi_level_percent": -10, "with_spin_orbit": {"sizes_of_spin_moments_μB": {"Mn": 4.2}, "net_spin_moment_μB_per_formula_unit": 4.36}, "without_it_on_the_same_k_points": {"sizes_of_spin_moments_μB": {"Mn": 4.2}, "net_spin_moment_μB_per_formula_unit": 4.36}, "list_of_orders": [{"order": "parallel spins", "energy_meV_per_magnetic_atom": 0}, {"order": "spins opposed in 1/4 of the Mn–Mn pairs at 4.52 Å and half at 6.39 Å", "energy_meV_per_magnetic_atom": 19.4}, {"order": "spins opposed in 2/3 of the Mn–Mn pairs at 4.52 Å and 1/3 at 6.39 Å", "energy_meV_per_magnetic_atom": 25}, {"order": "spins opposed in half of the Mn–Mn pairs at 4.52 Å and all at 6.39 Å", "energy_meV_per_magnetic_atom": 32}]}, "measured": ["The measured magnetic order is ferromagnetic, at low temperature (Webster and Tebble, Philosophical Magazine, 1967).", "The measured net moment is 4.23 μB per formula unit (Webster and Tebble, Philosophical Magazine, 1967).", "A real order can be non-collinear, or repeat over a longer distance than any of the few arrangements that are calculated.", "A measured moment includes the orbital part, which a calculation without spin–orbit coupling leaves out.", "Measured: ordered moment 4.2 μB (for Mn).", "Measured: saturation moment per atom 1.058 μB (saturation magnetisation).", "Measured: saturation moment per atom 1.05 μB.", "Measured: saturation moment per atom 1.06 μB (L21, spontaneous magnetisation at 4.2 or 5 K)."], "structure": {"cell": {"a": 6.39}, "sites": [["Pd", "8c", 0.25, 0.25, 0.25], ["Mn", "4a", 0, 0, 0], ["Sn", "4b", 0.5, 0.5, 0.5]], "relaxed_in": "r²SCAN", "starting_structure": "a measured one from the Crystallography Open Database"}, "ground_state": {"method": "r²SCAN", "program": "dft", "energy_above_hull_meV_per_atom": 0}, "notes_on_the_results": {"notes": ["By their coarse meshes of k-points, the list's energies can be several meV off.", "The polarisation is averaged over about 0.1 eV, and is negative since it favours the minority spin.", "This is the lowest state found from five collinear starts. The list's distances and energies, per Mn, are from rougher runs with fewer k-points, on the structure relaxed from parallel spins. With the two compared states relaxed and with the full k-points, the best other state lies 39 meV per Mn higher. The list leaves out further states, from +46 up."]}}